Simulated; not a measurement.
{"formula": "Mn3V2O8", "space_group": "Cmce", "property": "a calculation that gave no result", "of": {"calculation": "magnetocrystalline anisotropy", "settings": {"functional": "r2SCAN", "self-consistent": false}}, "method": {"name": "magnetocrystalline anisotropy, for the crystal as relaxed in r²SCAN+U (U = 1.7 eV on Mn and 1 eV on V)", "program": "dft"}, "notes": ["The remaining notes are on the crystal's structure and ground state.", "A non-collinear magnetic order, of which none was calculated, may be lower.", "In our tests on oxides of divalent Mn or Ni, the gap in r²SCAN with a U was mostly too narrow, by up to 1.8 eV.", "r²SCAN+U can choose the wrong magnetic order, or give one to a crystal that really has none."], "caution": "The crystal's structure or ground state is in some doubt; see the notes after the results.", "structure": {"cell": {"a": 6.223, "b": 11.736, "c": 8.473}, "sites": [["Mn", "4a", 0, 0, 0], ["Mn", "8e", 0.25, 0.1365, 0.25], ["V", "8f", 0, 0.121, 0.6188], ["O", "8f", 0, 0.0018, 0.7499], ["O", "8f", 0, 0.2466, 0.7235], ["O", "16g", 0.2239, 0.1173, 0.5027]], "relaxed_in": "r²SCAN+U (U = 1.7 eV on Mn and 1 eV on V)", "starting_structure": "a measured one from the Crystallography Open Database"}, "ground_state": {"method": "r²SCAN+U", "program": "dft", "energy_above_hull_meV_per_atom": 0, "magnetic_order": "ferrimagnetic", "kind_of_order_is_decided_in_this_method": false}, "notes_on_the_results": {"notes": ["The anisotropy is not settled, since the spins' response to spin–orbit coupling comes out unstable. An unstable response may be the method's fault, or the calculated collinear order may be no minimum.", "The remaining notes are on the crystal's structure and ground state.", "The magnetic order is undecided, since the lowest states are too close to rank with confidence.", "The gap depends on the order: in r²SCAN+U and on the same k-points, another state, with opposed spins and no net moment, has a gap that is 0.27 eV wider."]}, "run_times": {"this_calculation": ["r²SCAN single point with force-theorem magnetic anisotropy, stopped by an error, 3 runs (26 atoms, 36 k-points, spin-polarised): 38 to 75 s each on 16 vCPUs (AMD EPYC), summing to 2.5 min."]}}